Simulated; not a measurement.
{"formula": "Ca3Ag2Sn3", "space_group": "Cmcm", "property": "optical response and colour of a metal", "method": {"name": "r²SCAN", "program": "dft", "known_error": "In our tests on 21 metals, its reflectance near 633 nm missed the measured one by 4 percentage points in the median, but by 19 to 28 in copper, TiN and AuAl₂, and in an earlier test by 38 in VN."}, "notes": ["The spectrum is that of independent particles, without local fields or spin–orbit coupling. The free electrons' damping isn't calculated, but taken as 0.1 eV. The transitions between bands are smeared by 0.1 eV, and their lifetimes, which would smooth peaks and dips, are left out.", "A reflectance is a flat surface's at normal incidence, and the colour is that of its mirror reflection in daylight. They and ε are means over polarisations. The film is free-standing and has that mean ε, and the sunlight is AM1.5G. The sphere is far smaller than the wavelength, and a value for a range is a mean over photon energy.", "r²SCAN puts the filled d bands of Ag too high, so any transitions from them begin too low, in a true metal by some tenths of an eV.", "The lowest plasmon is taken as the first energy at which ε₁ rises through zero with an ε₂ under 2, or under 5 if that zero is sharp. The strongest peak of energy loss can lie far higher. Over 8 eV ε₁ often grazes zero, so the plasmon can be many eV wide, and another zero could have counted. Its energy hasn't been tested against measurement."], "structure": {"cell": {"a": 4.716, "b": 11.3, "c": 15.71}, "sites": [["Ca", "4c", 0, 0.1401, 0.25], ["Ca", "8f", 0, 0.411, 0.1102], ["Ag", "8f", 0, 0.2919, 0.6019], ["Sn", "4c", 0, 0.8484, 0.25], ["Sn", "8f", 0, 0.1152, 0.0396]], "relaxed_in": "r²SCAN", "starting_structure": "a calculated one from the Alexandria database"}, "values": {"unscreened_plasma_energy_of_free_electrons_eV": 3.26, "least_unscreened_plasma_energy_over_polarisations_eV": 2.78, "polarisation_of_plasmon_and_onset": "along a", "lowest_plasmon_eV": 12.0, "interband_onset_eV": null, "reflectance_percent": {"450 nm": 52, "550 nm": 54, "633 nm": 50, "650 nm": 50}, "permittivity_at_633_nm": {"ε1": 5.2, "ε2": 20}, "interband_ε2": {"0.5 eV": 21, "0.75 eV": 22, "1 eV": 18, "1.25 eV": 14, "1.5 eV": 15, "2 eV": 20, "3 eV": 10, "5 eV": 5.3}, "colour_CIELAB": {"L*": 78, "a*": -4, "b*": 1, "C*": 4}, "sunlight_absorbed_by_an_opaque_piece_percent": 49, "daylight_through_a_10_nm_film_percent": 22, "width_of_hyperbolic_range_eV": 0.0, "absorption_of_a_small_sphere_in_water_um2_per_um3": {"400 to 700 nm": 17, "700 to 1350 nm": 6.5}, "mean_interband_ε2_from_800_to_2500_nm": 18}, "ground_state": {"method": "r²SCAN", "program": "dft", "energy_above_hull_meV_per_atom": 29, "magnetic_order": "none"}, "notes_on_the_results": {"notes": ["The free electrons' plasma energy is 3.26 eV (4.0 along a, 2.8 along b and 2.8 along c). The plasmon is given for light polarised along a, where the crystal conducts best. That polarisation's ε₁ first rises through zero at 1.14 eV, but with an ε₂ of 9.5 that is too damped to count as a plasmon. The lowest zero that is sharp, or has little loss, is the plasmon at 12.00 eV.", "Up to 8 eV, the mean ε₂ of the transitions between bands has a local peak of 21 at 2.2 eV. For light polarised along a, the ε₂ of the transitions between bands is already over 1 at 0.3 eV, the lowest energy that is looked at, so no onset is given. A clear window, in which it stays under 1 just above the plasmon, is looked for only where the plasmon lies under 5 eV.", "At 633 nm, by axis, ε is 9.5 + 15i along a, 4.5 + 24i along b and 1.7 + 21i along c. Depending on the polarisation, it reflects 43% along a, 54% along b and 53% along c, a contrast of 10 points by the unrounded values.", "The absorption of a small sphere of it in water has no strong, clear peak between 0.5 and 5 eV, but rises to 91 μm² per μm³ by 5 eV. The sphere's plasmon needs ε₁ near −3.5 and a small ε₂.", "From 2.24 eV to 3.50 eV, ε₁ is negative for one polarisation and positive for another, and that is the widest of several such stretches. But to count as hyperbolic it has to be larger in size than ε₂ in both, and no such range is 0.05 eV wide. Within that stretch it comes nearest at 3.32 eV, where ε is −0.60 + 12i along a, −4.9 + 9.4i along b and 1.5 + 10i along c."]}, "run_times": {"this_property": ["r²SCAN single point with independent-particle optics (16 atoms, 160 k-points, 40-point k-mesh for the optics, 257 bands, k·p interpolation between the k-points): 57 s on 16 vCPUs (AMD EPYC)."]}}